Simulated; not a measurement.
{"formula": "Rb5Fe3O6", "space_group": "I-42d", "property": "dielectric response", "method": {"name": "r²SCAN+U (U = 2.5 eV on Fe) finite displacements for the vibrations and the Born charges, by forces and Berry phases, and HSE06 perturbation theory for the electronic permittivity, at 0 K, in its magnetic order", "program": "dft", "known_error": "In our tests of this method on magnetic insulators in which HSE06 gave a value, most of them with a U, the electronic permittivity was typically 5% from the measured one (12 crystals, whose mean errors reached 10%), and the static one typically 7% (15, many measured at room temperature, whose mean errors reached 21%)."}, "notes": ["Perturbation theory here doesn't take r²SCAN with spin, so the electronic permittivity is HSE06's, on the same structure.", "The indices and the reflectance, at normal incidence, hold well below the gap and above the vibrations, and the polarisability is by Clausius and Mossotti's relation. A single permittivity is a mean over directions, and the single index and the reflectance follow from the mean electronic permittivity. The principal indices are listed lowest first, and the birefringence is their spread.", "Tensors have x along a and y in the plane of a and b, and a Born tensor is that of the atom at its site's listed position, with a row for each direction of the field. An element's sites are numbered in the structure's order.", "The listed frequencies are harmonic, at Γ and transverse, with each degenerate set given once. Stability away from Γ wasn't calculated.", "The static permittivity is for a cell that keeps its shape, so it leaves out any part from a piezoelectric strain.", "The remaining notes are on the crystal's structure and ground state.", "In our tests on oxides, the gap in r²SCAN with a U missed measured ones by 0.5 eV on average, and was about as often too wide as too narrow.", "r²SCAN+U can choose the wrong magnetic order, or give one to a crystal that really has none."], "caution": "The crystal's structure or ground state is in some doubt; see the notes after the results.", "values": {"static_permittivity": 10.6, "electronic_permittivity": 3.27, "ionic_permittivity": 7.37, "refractive_index": 1.81, "principal_refractive_indices": [1.804, 1.804, 1.819], "birefringence": 0.015, "reflectance_below_the_gap": 0.083, "electronic_polarisability_Å3_per_formula_unit": 28.6, "static_permittivity_tensor": [[11.3, 0, 0], [0, 11.3, 0], [0, 0, 9.23]], "electronic_permittivity_tensor": [[3.26, 0, 0], [0, 3.26, 0], [0, 0, 3.31]], "born_charges_e": [{"site": "Rb1", "mean": 1.19, "tensor": [[1.15, -0.09, 0], [0.09, 1.15, 0], [0, 0, 1.29]]}, {"site": "Rb2", "mean": 1.2, "tensor": [[1.19, -0.13, 0], [-0.06, 1.12, 0], [0, 0, 1.28]]}, {"site": "Rb3", "mean": 1.26, "tensor": [[1.35, 0, 0], [0, 1.24, -0.19], [0, -0.2, 1.2]]}, {"site": "Fe1", "mean": 2.62, "tensor": [[2.51, 0.41, 0], [-0.41, 2.51, 0], [0, 0, 2.83]]}, {"site": "Fe2", "mean": 1.41, "tensor": [[2.2, 0, 0], [0, 1.71, -0.99], [0, -1.15, 0.3]]}, {"site": "O1", "mean": -2.07, "tensor": [[-3.03, 0, 0], [0, -1.66, 0.16], [0, 0.19, -1.51]]}, {"site": "O2", "mean": -1.85, "tensor": [[-1.95, -0.85, 0.73], [-0.5, -1.94, 0.56], [0.71, 0.75, -1.66]]}], "infrared_active_frequencies_cm-1": [35, 47, 52, 54, 63, 72, 76, 77, 87, 90, 90, 101, 109, 113, 117, 136, 145, 153, 169, 194, 211, 211, 225, 234, 241, 271, 334, 375, 394, 608, 642, 649, 697], "permittivity_that_each_adds": [1.45, 0.21, 0.08, 0.0, 0.42, 0.36, 0.61, 0.44, 0.02, 0.15, 0.01, 0.8, 0.43, 0.23, 0.26, 0.02, 0.1, 0.01, 0.08, 0.01, 0.01, 0.08, 0.11, 0.02, 0.38, 0.2, 0.23, 0.02, 0.01, 0.27, 0.16, 0.12, 0.05], "other_optical_frequencies_cm-1": [49, 63, 74, 74, 77, 90, 99, 108, 111, 116, 145, 160, 164, 190, 201, 251, 255, 264, 286, 320, 355, 611, 613, 701, 734, 743], "highest_polar_longitudinal_frequency_cm-1": 722}, "structure": {"cell": {"a": 8.668, "c": 14.775}, "sites": [["Rb", "4a", 0, 0, 0], ["Rb", "8c", 0, 0, 0.2446], ["Rb", "8d", 0.2856, 0.25, 0.125], ["Fe", "4b", 0, 0, 0.5], ["Fe", "8d", 0.7591, 0.25, 0.125], ["O", "8d", 0.971, 0.25, 0.125], ["O", "16e", 0.0777, 0.1581, 0.4253]], "relaxed_in": "r²SCAN+U (U = 2.5 eV on Fe)", "starting_structure": "a calculated one from the Materials Project"}, "ground_state": {"method": "r²SCAN+U", "program": "dft", "energy_above_hull_meV_per_atom": 3, "magnetic_order": "ferrimagnetic"}, "notes_on_the_results": {"notes": ["Of the 7.37 that the ions add to the mean permittivity, 1.45 comes from the vibration at 35 cm⁻¹ (kinetic energy 83% Rb and 10% O), 0.80 from that at 101 cm⁻¹ (80% Rb and 11% O) and 0.61 from that at 76 cm⁻¹ (86% Rb). The polar vibrations' mean frequency, weighted by what each adds and taken over inverse squares, is 62 cm⁻¹.", "The lowest optical vibration's kinetic energy is 83% Rb and 10% O, and the highest one's 92% O.", "For comparison, the crystal was relaxed again and calculated wholly in PBEsol, with a U of 3.5 eV on Fe. Its volume there is 2.2% smaller. Its gap on the k-mesh is then 2.08 eV. That gives a mean electronic permittivity of 3.87 and a static one of 12.3, with the lowest vibration at 31 cm⁻¹. That relaxation, and any run in PBEsol with phonons or Berry phases, count in this record's times, but not in its values.", "The remaining notes are on the crystal's structure and ground state.", "The lowest calculated mixture of competing phases rests on the fitted energy of Fe, with which that metal's compounds are usually off by 0.1 eV for each of its atoms, and seldom by over 0.3. Alloys and other metal-rich compounds of Fe are left out in r²SCAN+U, and one of them might lower the mixture."]}, "run_times": {"this_property": ["r²SCAN+U finite-difference Γ-point phonons with their ground state (28 atoms, 3×3×3 k-mesh, spin-polarised): 5.6 min on 16 vCPUs (AMD EPYC).", "r²SCAN+U single point with Berry-phase polarisation, 23 runs (28 atoms, 4×4×4 k-mesh, spin-polarised): 39 s to 3.4 min each on 16 vCPUs, summing to 35 min.", "HSE06 single point (28 atoms, 2×2×2 k-mesh, spin-polarised): 6.0 min on 16 vCPUs (Intel Xeon).", "HSE06 DFPT permittivity and Born charges with their ground state (28 atoms, 2×2×2 k-mesh, further k-points of its own for the field's response, spin-polarised): 4.9 min on 32 vCPUs (AMD EPYC).", "PBEsol+U single point, 2 runs (28 atoms, 16 k-points, spin-polarised): 37 to 39 s each on 4 vCPUs (Intel Xeon).", "PBEsol+U single point (28 atoms, 75 k-points, spin-polarised): 49 s on 16 vCPUs (Intel Xeon).", "PBEsol+U search for the lowest filling of the orbitals (28 atoms, 9 k-points, spin-polarised, light settings): 52 s on 4 vCPUs (Intel Xeon).", "PBEsol+U relaxation (28 atoms, 16 k-points, spin-polarised, 6 steps): 13 s on 16 vCPUs (AMD EPYC).", "PBEsol+U single point with band energies, 3 runs (28 atoms, 75 k-points, spin-polarised): from 19 s (bands at 11 k-points) to 68 s (bands at 14 k-points) on 16 vCPUs, summing to 1.9 min.", "PBEsol+U DFPT Γ-point phonons, permittivity and Born charges with their ground state (28 atoms, 32 k-points, further k-points of its own for the field's response, spin-polarised): 2.7 min on 16 vCPUs (AMD EPYC).", "Together these used 17 vCPU-hours."]}}